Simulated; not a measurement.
{"formula": "ZrNiIr2", "space_group": "P4/mmm", "property": "Mössbauer parameters", "of": {"nucleus": "193Ir"}, "method": {"name": "r²SCAN", "program": "dft", "known_error": "These runs use's own PAW data, which differ from the ground state's."}, "notes": ["Spin–orbit coupling is left out, which can move the gradients at and beside Ir. In our tests it moved some heavy elements' by next to nothing, and Bi's in Bi₂Se₃ by over half."], "structure": {"cell": {"a": 3.929, "c": 3.812}, "sites": [["Zr", "1a", 0, 0, 0], ["Ni", "1c", 0.5, 0.5, 0], ["Ir", "2e", 0, 0.5, 0.5]], "relaxed_in": "r²SCAN", "starting_structure": "a calculated one from the Alexandria database"}, "values": {"sites": {"Ir": {"isomer_shift_mm_per_s": 0.89, "quadrupole_splitting_mm_per_s": 2.04, "Vzz_1e21_V_per_m2": 13.0, "asymmetry": 0.3, "Vzz_axis": "along c"}}}, "ground_state": {"method": "r²SCAN", "program": "dft", "energy_above_hull_meV_per_atom": 19, "magnetic_order": "none"}, "notes_on_the_results": {"notes": ["The parameters are for atoms at rest. Velocities are for the γ ray of 73 keV. The splitting has the sign of eQVzz, for the ground level's tabulated quadrupole moment Q of +751 mb (Stone, IAEA, INDC(NDS)-0833, 2021).", "By Löwdin's projections in the DFT code, Ir's d orbitals hold 8.00 electrons, and dxy + dx²−y² − (dxz + dyz)/2 − dz² is −0.09, with z along the axis of Vzz. These counts move charge from anions to cations, so they compare only between sites with like neighbours, and to about 0.03 electron. A positive imbalance makes Vzz more positive, but uneven p orbitals, which aren't counted, often outweigh it.", "The isomer shift is against Ir metal, from the density at the nucleus by a straight line that is fitted to the measured shifts of 7 sites. So few sites make the known error itself unsure, and five of them are complex ions, which we calculated in salts of our own choice."]}, "run_times": {"this_property": ["r²SCAN single point with electric field gradients (4 atoms, 16,464 k-points): 49 s on 4 vCPUs (Intel Xeon).", "r²SCAN single point with electric field gradients on a coarser k-mesh as a check (4 atoms, 6,656 k-points): 65 s on 4 vCPUs (Intel Xeon).", "r²SCAN single point (4 atoms, 3,528 k-points): 23 s on 4 vCPUs (AMD EPYC).", "Together these used 9.1 vCPU-minutes."]}}